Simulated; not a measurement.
{"formula": "ZnSe2O5", "space_group": "Pbcn", "property": "point defect", "of": {"defect": "Li on Zn's site"}, "method": {"name": "HSE06 supercell at one k-point, with the atoms held where r²SCAN left them after a search in PBEsol, and corrected for its size", "program": "VASP 6.6.1, with our DFT code for the band gap and the permittivities, and pydefect 0.10.1 for the correction"}, "notes": ["Charges from +1 to −1 were calculated, in a supercell of 128 atoms whose images lie 12.5 Å apart. There, at one mean-value k-point, away from Γ, VASP relaxed ten defect structures with PBEsol, and then, with r²SCAN, the best at each charge that the defect held. A relaxation stops, often at its first step in the second functional, once it is predicted to gain under 4 meV more in the first or 8 meV in the second, and that gain is counted. One that runs out of steps may have up to 50 meV left. The size correction (after Kumagai and Oba) uses a static permittivity of 9.5 to 15.0 by axis.", "Only the nearest neighbours are listed, so longer bonds may be left out.", "The remaining notes are on the crystal's structure and ground state.", "The gap in r²SCAN is typically 20 to 30% too narrow, by our tests."], "caution": "Some of these results are doubtful; see the notes after them.", "structure": {"cell": {"a": 6.801, "b": 10.436, "c": 6.055}, "sites": [["Zn", "4c", 0, 0.0597, 0.25], ["Se", "8d", 0.1319, 0.3453, 0.0296], ["O", "4c", 0, 0.4309, 0.25], ["O", "8d", 0.1579, 0.0668, 0.5448], ["O", "8d", 0.1951, 0.2097, 0.1569]], "relaxed_in": "r²SCAN", "starting_structure": "a calculated one from the Materials Project"}, "values": {"host_band_gap_eV": 4.41, "stable_charges": [0, -1], "further_charges_may_be_stable": true, "transition_levels": [{"charges": "0/-1", "above_valence_band_eV": null, "below_conduction_band_eV": null}]}, "ground_state": {"method": "r²SCAN", "program": "our DFT code", "energy_above_hull_meV_per_atom": 0, "magnetic_order": "none"}, "notes_on_the_results": {"notes": ["VASP then ran HSE06 on two of the defect's structures and on the perfect cell, with the atoms held. Those are the states that were stable in r²SCAN or might become so, and the hybrid hasn't tested any other charge. The valence-band top is the perfect cell's highest level, moved by r²SCAN's step from its k-point to the true top, and the gap of 4.4 eV is HSE06's by our DFT code.", "As the Fermi level rises through the gap, the defect's charge goes from 0 to −1. (0/−1) isn't settled: at a charge of 0, the search for a trapped hole found only one that has at most a quarter of its orbital on any one atom, and whose depth this method can't give. Such a carrier can still be a small polaron that one atom shares with its neighbours. By r²SCAN or r²SCAN+rVV10, with the self-interaction taken out, most that we examined had over two thirds of their orbital on seven atoms. It isn't known whether the defect can turn positive.", "Counting from the valence-band top, the study from r²SCAN's energies, in the same gap, has (0/−1) not settled.", "At a charge of −1, it has 6 O at 2.11 to 2.16 Å, where Zn had 6 O at 2.08 to 2.13 Å.", "In HSE06 some of the charge is in a band at a charge of 0, so that state is left out.", "These further numbers aren't settled. A state at a charge of 0 isn't counted, since some of the charge is in a band. If it is counted, then by HSE06's own states, at 0 and −1, (0/−1) lies 0.24 eV above the valence-band top. The energy of a hole in a wide orbital depends on the cell. At its one k-point, the perfect crystal's highest filled level lies 0.06 eV below the valence-band top, and the hole gains up to 0.08 eV by exchange with itself.", "HSE06 often makes so wide a gap too narrow, by a few tenths of an eV or, in the widest, by over 2 eV, so levels may lie further from one edge or both than is given, and one just inside the true gap may be missed."], "on_the_method": {"known_error": "Only two deep acceptors' levels were checked, which were 0.06 and 0.13 eV deeper than measured."}}, "run_times": {"this_property": ["Our DFT code, r²SCAN single point (32 atoms, 24 k-points): 18 s on 4 vCPUs (AMD EPYC).", "Our DFT code, HSE06 single point with band energies (32 atoms, 18 k-points, bands at 1 k-point): 2.3 min on 16 vCPUs (AMD EPYC).", "Our DFT code, r²SCAN single point with band energies (32 atoms, 75 k-points, bands at 4 k-points): 12 s on 16 vCPUs (AMD EPYC).", "Our DFT code, r²SCAN DFPT Γ-point phonons, permittivity and Born charges with their ground state (32 atoms, 24 k-points, further k-points of its own for the field's response): 1.7 min on 16 vCPUs (AMD EPYC).", "pydefect, finite-size charge corrections, 18 runs: 2 to 7 s each on 4 vCPUs (AMD EPYC), summing to 55 s.", "Its runs, timed or not, include those on the perfect crystal, and the semilocal search for the defect's structures."]}}